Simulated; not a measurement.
{"formula": "Na3CmO4", "space_group": "Fmmm", "property": "relaxed structure and formation energy", "method": {"name": "r²SCAN", "program": "dft", "known_error": "On compounds of Pa to Cm in our tests, with or without rVV10, it missed over 50 measured formation enthalpies by 0.07 to 0.08 eV per atom and 147 volumes by 2.2% on average."}, "notes": ["DFT took every step of the relaxation. No distortion of lower symmetry was looked for, except any that an order of spins or orbitals brings, so the crystal may be unstable against one.", "The values with spin–orbit coupling rest on a further run, with no atom moved and the spins started along c. All the others leave it out. With Pa to Cm we haven't tested the coupling's effect on the formation energy against measurement, and it can differ much between functionals and between programs.", "The hull is built from a list of measured and predicted phases of these elements, in the same method. Most of those were relaxed by a learned potential and then loosely by DFT, which in a few left the potential's cell as it was.", "In our tests the cohesive energies of Th to Cm missed by up to 1 eV per atom.", "The density takes Cm's mass number as 247.", "A label such as Na1 counts that element's sites, in the structure's order.", "The formation energy is relative to bcc Na, antiferromagnetic distorted double hcp Cm and O₂ molecules.", "Nearly all the compounds of Cm from which the hull is built are copies of like elements' compounds, so a missing competing phase is likelier than usual.", "A partly filled 5f shell has several states in r²SCAN, and a calculation can end in one that is up to 0.1 eV per atom above the lowest, with another gap and another ranking of the magnetic orders.", "The moments on curium are the spins alone, without the orbital moment, which opposes the spin and is usually as large or larger. The real moments on curium, and their order, may be quite different, or they may vanish.", "Curium has no stable isotope, so this crystal is radioactive.", "Its two gaps alone don't show whether spin–orbit coupling has inverted the bands.", "r²SCAN can choose the wrong magnetic order in a metal."], "caution": "Some of these results are doubtful; see the notes after them.", "structure": {"cell": {"a": 6.614, "b": 9.538, "c": 13.256}, "sites": [["Na", "8e", 0.25, 0.25, 0], ["Na", "8f", 0.25, 0.25, 0.25], ["Na", "8i", 0, 0, 0.1181], ["Cm", "8i", 0, 0, 0.3695], ["O", "8d", 0.25, 0, 0.25], ["O", "8g", 0.2768, 0, 0], ["O", "16m", 0, 0.2093, 0.3722]], "relaxed_in": "r²SCAN", "before_relaxation": {"source": "a guess, made by putting other elements into another crystal's structure, with its cell estimated from like compounds, by learned potentials and a fit to DFT's volumes", "space_group": "Fmmm", "cell": {"a": 6.615, "b": 9.562, "c": 13.234}, "sites": [["Na", "8e", 0.25, 0.25, 0], ["Na", "8f", 0.25, 0.25, 0.25], ["Na", "8i", 0, 0, 0.1179], ["Cm", "8i", 0, 0, 0.3695], ["O", "8d", 0.25, 0, 0.25], ["O", "8g", 0.277, 0, 0], ["O", "16m", 0, 0.2067, 0.3729]]}}, "values": {"formation_energy_eV_per_atom": -2.101, "energy_above_hull_meV_per_atom": 0, "cohesive_energy_eV_per_atom": 4.4, "band_gap_eV": 0.0, "states_at_fermi_level_per_eV_per_atom": 0.04, "unenhanced_sommerfeld_coefficient_mJ_per_K2_per_mol_of_atoms": 0.09, "density_g_per_cm3": 6.04, "volume_Å3_per_atom": 13.07, "magnetic_order": "ferromagnetic", "kind_of_order_is_decided_in_this_method": false, "net_moment_μB_per_formula_unit": 5.0, "formation_energy_with_spin_orbit_eV_per_atom": -2.152, "band_gap_with_spin_orbit_eV": 0.12, "dimensions_of_bonding": 3, "is_polar": false, "nearest_neighbours_Å": {"Cm–O": 2.0, "Na–O": 2.35}, "neighbours": {"Na1": "6 O (2 at 2.39 and 4 at 2.40 Å) [NaO₆ octahedron, angles 78 to 102°]", "Na2": "6 O (4 at 2.35 and 2 at 2.38 Å) [NaO₆ octahedron, angles 80 to 100°]", "Na3": "6 O (4 at 2.41 and 2 at 2.78 Å) [NaO₆ octahedron, uneven bonds, angles 87 to 99°]", "Cm": "6 O (2 at 2.00, 2 at 2.27 and 2 at 2.29 Å, the nearest two 178° apart) [CmO₆ octahedron, uneven bonds, angles 81 to 93°]", "O1": "2 Cm at 2.29 Å and 4 Na (2 at 2.38 and 2 at 2.41 Å)", "O2": "2 Cm at 2.27 Å and 4 Na (2 at 2.39 and 2 at 2.41 Å)", "O3": "1 Cm at 2.00 Å and 5 Na (2 at 2.35, 2 at 2.40 and 1 at 2.78 Å)"}, "shortest_distances_of_other_pairs_Å": {"Na–Na": 3.13, "Na–Cm": 3.31, "Cm–Cm": 3.46}, "lowest_mixture_of_other_formulas": [{"formula": "Na4CmO5", "space_group": "I4/m", "share_of_atoms": 0.625, "formation_energy_eV_per_atom": -1.91, "structure_is_by_analogy": true}, {"formula": "Na2CmO3", "space_group": "C2/c", "share_of_atoms": 0.375, "formation_energy_eV_per_atom": -2.336, "structure_is_by_analogy": true}], "energy_above_that_mixture_meV_per_atom": -32}, "notes_on_the_results": {"notes": ["The states at the Fermi level are averaged over about 0.1 eV. Its bands overlap so little that this average may be what gives it most of them, so they and the Sommerfeld coefficient are only rough.", "Through their 6 O, Na1 and Na2 each share edges with 8 Na and 4 Cm, and corners with 6 Na (Na–O–Na 161 to 180°). Through its 6 O, Na3 shares edges with 9 Na and 3 Cm, and corners with 2 Na (Na–O–Na 180°) and 4 Cm. Through its 6 O, Cm shares edges with 11 Na and 1 Cm, and corners with 4 Na and 2 Cm (Cm–O–Cm 180°).", "Another structure of this formula, one built by analogy with a form of Na₃UO₄, in space group Cmmm, lies 22 meV per atom above the crystal.", "The relaxed crystal is itself among the listed phases, one built by analogy with a form of Na₃PuO₄.", "The magnetic order is undecided, since the lowest states are too close to rank with confidence.", "Any gap is under 0.05 eV, as the valence and conduction bands touch or nearly do. r²SCAN puts the filled 5f levels of curium too high and the empty ones too low, which can close a gap, and then makes its magnetic order unreliable. Such salts are usually insulators, so the real crystal may well have a gap."]}, "run_times": {"relaxation_and_ground_state": ["r²SCAN single point, 7 runs (16 atoms, spin-polarised): from 21 s (120 k-points, light settings) to 75 s (5×5×5 k-mesh, light settings) on 4 vCPUs, summing to 5.6 min.", "r²SCAN single point, 23 runs (spin-polarised): from 12 s (32 atoms, 60 k-points, light settings) to 3.5 min (64 atoms, 32 k-points, light settings) on 16 vCPUs, summing to 22 min.", "r²SCAN relaxation (16 atoms, 192 k-points, spin-polarised, 7 steps): 67 s on 16 vCPUs (Intel Xeon).", "r²SCAN single point with band energies, 4 runs (16 atoms, 480 k-points, spin-polarised): from 48 s (bands at 15 k-points) to 68 s (bands at 179 k-points) on 16 vCPUs (Intel Xeon), summing to 3.9 min.", "r²SCAN single point with density of states (16 atoms, 5×5×5 k-mesh, 10×10×10 k-mesh for the density of states, spin-polarised): 35 s on 16 vCPUs (Intel Xeon).", "r²SCAN+SOC single point with density of states (16 atoms, 5×5×5 k-mesh, 10×10×10 k-mesh for the density of states): 5.9 min on 16 vCPUs (Intel Xeon).", "r²SCAN+SOC single point with band energies, 2 runs (16 atoms, 5×5×5 k-mesh): 2.0 min (bands at 16 k-points) and 6.8 min (with a search for the band edges over many further k-points) on 16 vCPUs (Intel Xeon).", "Together these used 12 vCPU-hours."]}}